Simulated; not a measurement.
{"formula": "Rb4HgF7", "space_group": "C2/m", "property": "magnetic ordering temperature, exchange couplings and magnons", "method": {"name": "r²SCAN linear response, with a classical Monte Carlo", "program": "The DFT code and UppASD 6.0.2", "known_error": "Our tests had too few crystals with such spins to give its error."}, "notes": ["These values belong to the calculated collinear order, which may well not be the real one, and another order would have others.", "The spins are turned slightly, with all the electrons free to relax, and the energy is mapped on E = −Σ J e·e over pairs of unit vectors, so a positive J favours parallel spins.", "The response is on a k-mesh of 80 points, with 252 empty bands and a smearing of 0.05 eV.", "The Curie–Weiss temperature is much rougher than an ordering temperature, and can have the wrong sign where couplings compete.", "An element's sites are numbered as they come in the structure.", "The values leave out spin–orbit coupling.", "The remaining notes are on the crystal's structure and ground state.", "r²SCAN can choose the wrong magnetic order, or give one to a crystal that really has none."], "caution": "Some of these results are doubtful; see the notes after them.", "structure": {"cell": {"a": 13.716, "b": 4.751, "c": 9.231, "beta": 124.73}, "sites": [["Rb", "4i", 0.2634, 0, 0.6581], ["Rb", "4i", 0.423, 0, 0.2336], ["Hg", "2a", 0, 0, 0], ["F", "2b", 0, 0.5, 0], ["F", "4i", 0.0743, 0, 0.2681], ["F", "4i", 0.1643, 0, 0.0301], ["F", "4i", 0.3586, 0, 0.4614]], "relaxed_in": "r²SCAN", "starting_structure": "a calculated one from the Alexandria database"}, "values": {"neel_temperature_K": null}, "ground_state": {"method": "r²SCAN", "program": "dft", "energy_above_hull_meV_per_atom": 10, "magnetic_order": "antiferromagnetic", "kind_of_order_is_decided_in_this_method": false}, "notes_on_the_results": {"notes": ["None of the figures below is given as a value, since its spins lie on molecules or small clusters, whose atoms turn together, and the model takes each atom for a spin of its own.", "In this calculation it is an insulator. Its spins are Hg 0.48, F2 0.14 and F3 0.12 μB, with what they induce around them.", "The chief couplings in meV, each with the first atom's number of such neighbours and how their spins lie: Hg–F2 +87.8 (2 at 2.07 Å, parallel); Hg–F3 +79.4 (2 at 2.11 Å, parallel), −0.02 (6 at 9.73 Å, parallel); F2–F3 +11.5 (1 at 2.83 Å, parallel), +10.8 (1 at 3.07 Å, parallel); F3–F3 +0.06 (2 at 3.60 Å, half opposed), +12.6 (1 at 4.22 Å, parallel); F2–F2 +11.2 (1 at 4.14 Å, parallel).", "All of one atom's couplings add up to: Hg +335, F2 +121, F3 +115 meV. In such a sum each counts as positive where it favours this order. The model fades them out between 7 and 14 Å, and each sum is of the faded ones, though the chief couplings are given whole. In the model, parallel spins lie 0.09 meV per spin above this order, with the structure held.", "This order isn't quite stable in the model, but cooling it in UppASD finds nothing that is lower by a thousandth of its energy.", "In a classical Monte Carlo (UppASD) it is disordered even at a twenty-fifth of the 717 K of mean field, so no ordering temperature or magnons are given. Its couplings of over a twentieth of the strongest join the spins only into small groups. The Curie–Weiss temperature is +566 K for these classical spins.", "With the same couplings, quantum spins that all had one S would have mean-field and Curie–Weiss temperatures (S + 1)/S times as large as these classical ones. But the model's moments differ in size, and if the real spins do too, no such factor holds.", "The remaining notes are on the crystal's structure and ground state.", "The magnetic order is undecided, since the lowest states are too close to rank with confidence.", "The gap depends on the order: in r²SCAN and on the same k-points, another state, with a net moment of 1.0 μB per formula unit, has a gap that is 0.14 eV narrower.", "At its size, the gap in r²SCAN is typically 20 to 40% too narrow, by our tests, and can be under half the real one."]}, "run_times": {"this_property": ["r²SCAN single point (24 atoms, 36 k-points, spin-polarised, light settings): 16 s on 16 vCPUs (Intel Xeon).", "r²SCAN single point with exchange couplings (24 atoms, 80 k-points, spin-polarised): 29 min on 32 vCPUs (Intel Xeon).", "UppASD, classical Heisenberg Monte Carlo temperature scan with the model's ground state and spin waves (10 spins and 1,138 couplings per cell, supercells of some thousands of spins): 22 s on 16 vCPUs (AMD EPYC).", "Together these used 15 vCPU-hours."]}}